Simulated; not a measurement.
{"formula": "MgRhIrIn", "space_group": "F-43m", "property": "optical response and colour of a metal", "method": {"name": "r²SCAN", "program": "dft", "known_error": "In our tests on 21 metals, its reflectance near 633 nm missed the measured one by 4 percentage points in the median, but by 19 to 28 in copper, TiN and AuAl₂, and in an earlier test by 38 in VN."}, "notes": ["The spectrum is that of independent particles, without local fields or spin–orbit coupling. The free electrons' damping isn't calculated, but taken as 0.1 eV. The transitions between bands are smeared by 0.1 eV, and their lifetimes, which would smooth peaks and dips, are left out.", "A reflectance is a flat surface's at normal incidence, and the colour is that of its mirror reflection in daylight. They and ε are means over polarisations. The film is free-standing and has that mean ε, and the sunlight is AM1.5G. The sphere is far smaller than the wavelength, and a value for a range is a mean over photon energy.", "The lowest plasmon is taken as the first energy at which ε₁ rises through zero with an ε₂ under 2, or under 5 if that zero is sharp. The strongest peak of energy loss can lie far higher. Over 8 eV ε₁ often grazes zero, so the plasmon can be many eV wide, and another zero could have counted. Its energy hasn't been tested against measurement."], "values": {"unscreened_plasma_energy_of_free_electrons_eV": 6.04, "lowest_plasmon_eV": 14.97, "interband_onset_eV": null, "reflectance_percent": {"450 nm": 49, "550 nm": 52, "633 nm": 56, "650 nm": 56}, "permittivity_at_633_nm": {"ε1": -3.9, "ε2": 17}, "interband_ε2": {"0.5 eV": 18, "0.75 eV": 17, "1 eV": 15, "1.25 eV": 18, "1.5 eV": 20, "2 eV": 16, "3 eV": 11, "5 eV": 7.4}, "plasmonic_quality_−ε1/ε2_at_633_nm": 0.23, "colour_CIELAB": {"L*": 78, "a*": 2, "b*": 4, "C*": 4}, "sunlight_absorbed_by_an_opaque_piece_percent": 40, "daylight_through_a_10_nm_film_percent": 30, "absorption_of_a_small_sphere_in_water_um2_per_um3": {"400 to 700 nm": 20, "700 to 1350 nm": 6.8}, "mean_interband_ε2_from_800_to_2500_nm": 17}, "structure": {"cell": {"a": 6.305}, "sites": [["Mg", "4a", 0, 0, 0], ["Rh", "4c", 0.25, 0.25, 0.25], ["Ir", "4d", 0.75, 0.75, 0.75], ["In", "4b", 0.5, 0.5, 0.5]], "relaxed_in": "r²SCAN", "starting_structure": "a calculated one from the Alexandria database"}, "ground_state": {"method": "r²SCAN", "program": "dft", "energy_above_hull_meV_per_atom": 21, "magnetic_order": "none"}, "notes_on_the_results": {"notes": ["The mean ε₁ first rises through zero at 4.16 eV, but with an ε₂ of 5.5 that is too damped to count as a plasmon. The lowest zero that is sharp, or has little loss, is the plasmon at 14.97 eV.", "Up to 8 eV, the mean ε₂ of the transitions between bands has local peaks of 20 at 1.4 eV and 7.6 at 4.8 eV. It is already over 1 at 0.3 eV, the lowest energy that is looked at, so no onset is given. A clear window, in which it stays under 1 just above the plasmon, is looked for only where the plasmon lies under 5 eV.", "Between 0.5 and 5 eV, a small sphere of it in water absorbs with its most prominent peak at 4.05 eV, where its cross-section for each volume is 59 μm² per μm³ and ε is −0.47 + 5.8i. The sphere's plasmon needs ε₁ near −3.5 and a small ε₂."]}, "run_times": {"this_property": ["r²SCAN single point with independent-particle optics (4 atoms, 1,024 k-points, 59 bands, k·p interpolation between the k-points): 26 s on 4 vCPUs (AMD EPYC)."]}}